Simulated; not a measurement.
{"formula": "PrMnGeO5", "space_group": "P-1", "property": "electric field gradients and quadrupole couplings", "method": {"name": "r²SCAN+U (U = 1.7 eV on Mn)", "program": "our DFT code", "known_error": "In our tests on 74 crystals, none a known magnet or with a U, 83 quadrupole couplings lay typically 10% from the measured ones, but small ones can be far off, and in four salts with nearly degenerate d orbitals Fe's Mössbauer splittings were mostly 1.6 to 3 times too large."}, "notes": ["The gradients are for atoms at rest. Vzz is the tensor's principal value of largest size. A coupling is the size of eQVzz/h, for the isotope's tabulated quadrupole moment Q (Stone, IAEA, INDC(NDS)-0833, 2021). A site's number counts its element's sites in the structure's order.", "The gradients are those of the magnetic state, whose order, uneven filling of the orbitals or slight distortion can give a site a gradient or an asymmetry that the structure's symmetry forbids. Where it makes a site's atoms differ, the largest is given. An NQR line leaves out the hyperfine field of that order, which would split it.", "Any hyperfine field from the 4f moments of Pr is left out.", "The remaining notes are on the crystal's structure and ground state.", "Pr is calculated as trivalent, with its 4f electrons held in the core, so their moment and levels are left out. Its PAW file is pslibrary's, regenerated with an added f projector that was set by agreement with VASP.", "Pr's filled 4f level can really lie above the anions' bands, and narrow the gap greatly.", "In our tests on oxides, the gap in r²SCAN with a U missed measured ones by 0.5 eV on average, and was about as often too wide as too narrow.", "r²SCAN+U can choose the wrong magnetic order, or give one to a crystal that really has none."], "caution": "Some of these results are doubtful; see the notes after them.", "values": {"sites": {"Pr": {"Vzz_1e21_V_per_m2": null}, "Mn1": {"Vzz_1e21_V_per_m2": -3.06, "asymmetry": 0.76, "Vzz_axis": "at 13° to its shortest bond (to O)", "isotope": "55Mn", "quadrupole_coupling_size_MHz": 24.4, "highest_NQR_line_MHz": 6.71}, "Mn2": {"Vzz_1e21_V_per_m2": -1.72, "asymmetry": 0.37, "Vzz_axis": "at 26° to its shortest bond (to O)", "isotope": "55Mn", "quadrupole_coupling_size_MHz": 13.8, "highest_NQR_line_MHz": 4.02}, "Ge": {"Vzz_1e21_V_per_m2": -4.29, "asymmetry": 0.98, "isotope": "73Ge", "quadrupole_coupling_size_MHz": 20.3, "highest_NQR_line_MHz": 3.11}, "O1": {"Vzz_1e21_V_per_m2": 7.75, "asymmetry": 0.46, "isotope": "17O", "quadrupole_coupling_size_MHz": 4.8, "highest_NQR_line_MHz": 1.39}, "O2": {"Vzz_1e21_V_per_m2": 6.97, "asymmetry": 0.84, "isotope": "17O", "quadrupole_coupling_size_MHz": 4.31, "highest_NQR_line_MHz": 1.17}, "O3": {"Vzz_1e21_V_per_m2": 9.06, "asymmetry": 0.45, "isotope": "17O", "quadrupole_coupling_size_MHz": 5.61, "highest_NQR_line_MHz": 1.62}, "O4": {"Vzz_1e21_V_per_m2": 8.58, "asymmetry": 0.12, "isotope": "17O", "quadrupole_coupling_size_MHz": 5.31, "highest_NQR_line_MHz": 1.59}, "O5": {"Vzz_1e21_V_per_m2": 7.65, "asymmetry": 0.18, "isotope": "17O", "quadrupole_coupling_size_MHz": 4.74, "highest_NQR_line_MHz": 1.41}}}, "structure": {"cell": {"a": 5.68, "b": 5.749, "c": 6.968, "alpha": 106.29, "beta": 99.29, "gamma": 107.34}, "sites": [["Pr", "2i", 0.3498, 0.6898, 0.2202], ["Mn", "1a", 0, 0, 0], ["Mn", "1b", 0, 0, 0.5], ["Ge", "2i", 0.3033, 0.662, 0.7333], ["O", "2i", 0.0632, 0.6709, 0.8655], ["O", "2i", 0.0624, 0.9151, 0.238], ["O", "2i", 0.2675, 0.3497, 0.577], ["O", "2i", 0.3241, 0.8662, 0.5891], ["O", "2i", 0.4234, 0.258, 0.0621]], "relaxed_in": "r²SCAN+U (U = 1.7 eV on Mn)", "starting_structure": "a calculated one from the Materials Project"}, "ground_state": {"method": "r²SCAN+U", "program": "our DFT code", "energy_above_hull_meV_per_atom": 0, "magnetic_order_without_4f_moments": "antiferromagnetic"}, "notes_on_the_results": {"notes": ["In 10²¹ V/m², Vzz comes out as +14.0 (asymmetry 0.83) at Pr. That isn't given as a value, since the 4f electrons are frozen as a round shell, which leaves out their own gradient.", "By Löwdin's projections, Mn1's d orbitals hold 5.01 electrons, and dxy + dx²−y² − (dxz + dyz)/2 − dz² is +0.26, with z along the axis of Vzz; Mn2's d orbitals hold 5.00 electrons, and dxy + dx²−y² − (dxz + dyz)/2 − dz² is +0.15, with z along the axis of Vzz. These counts move charge from anions to cations, so they compare only between sites with like neighbours, and to about 0.03 electron. A positive imbalance makes Vzz more positive, but uneven p orbitals, which aren't counted, often outweigh it.", "Where the asymmetry is near 1, Vzz's sign and axis say little.", "The remaining notes are on the crystal's structure and ground state.", "The electrons with a U may settle in several states, and this is the lowest that a search found in this cell."]}, "run_times": {"this_property": ["Our DFT code, r²SCAN+U single point with electric field gradients (32 atoms, 144 k-points, spin-polarised): 87 s on 16 vCPUs (AMD EPYC).", "Our DFT code, r²SCAN+U single point (32 atoms, 144 k-points, spin-polarised): 2.0 min on 16 vCPUs (AMD EPYC).", "Together these used 55 vCPU-minutes."]}}